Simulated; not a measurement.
{"formula": "CaSeO4", "space_group": "Cmce", "property": "Seebeck coefficient against doping and temperature", "of": {"carriers": "holes"}, "method": {"name": "Boltzmann equation at a constant relaxation time, on r²SCAN's bands with spin–orbit coupling", "program": "The DFT code and BoltzTraP2 26.3.1", "known_error": "In our only tests with gaps over 1 eV in r²SCAN, on three oxides and TiCoSb, whose gaps reach 2.2 eV, it fell short of all 14 measured coefficients, typically by a third."}, "notes": ["BoltzTraP2 interpolated the bands from 104 k-points that symmetry leaves distinct, and misses further points near the edges by about 2 meV.", "Each mass is that of one parabolic band with as many holes and the same conductivity or Seebeck coefficient.", "The values without an axis are for grains of all orientations side by side.", "While one sign of carrier conducts, the coefficient depends on how the relaxation time changes with energy, and not on its length. The second set of values has scattering in proportion to the density of states, which in doped crystals missed measurements by more, nearly always falling short, and sometimes had the wrong sign.", "Doping only moves the Fermi level in the static crystal's bands, which is crude at 10²¹ per cm³. Phonon drag and polarons are left out, and whether the crystal can be so doped or so heated isn't calculated.", "The remaining notes are on the crystal's structure and ground state.", "The gap in r²SCAN is typically 20 to 30% too narrow, by our tests."], "caution": "Some of these results are doubtful; see the notes after them.", "values": {"net_doping_per_cm3": [1e+18, 1e+19, 1e+20, 1e+21], "seebeck_coefficient_microvolt_per_K": {"300 K": [699, 501, 308, 139], "600 K": [794, 596, 398, 207], "900 K": [837, 638, 440, 244]}, "seebeck_coefficient_with_scattering_by_density_of_states_microvolt_per_K": {"300 K": [609, 411, 219, 68], "600 K": [719, 521, 324, 140], "900 K": [779, 580, 383, 190]}, "seebeck_coefficient_by_axis_microvolt_per_K": {"a": {"300 K": [715, 517, 323, 147], "600 K": [791, 593, 395, 199], "900 K": [824, 626, 428, 229]}, "b": {"300 K": [666, 468, 274, 104], "600 K": [752, 554, 356, 164], "900 K": [798, 600, 402, 206]}, "c": {"300 K": [727, 529, 336, 169], "600 K": [839, 641, 443, 252], "900 K": [875, 677, 479, 281]}}, "conductivity_over_relaxation_time_1e18_per_ohm_m_s": {"300 K": [0.0069, 0.069, 0.67, 5.9], "600 K": [0.0048, 0.048, 0.47, 4.3], "900 K": [0.0034, 0.034, 0.34, 3.2]}, "conductivity_over_relaxation_time_by_axis_1e18_per_ohm_m_s": {"a": {"300 K": [0.0082, 0.082, 0.82, 7.9], "600 K": [0.006, 0.06, 0.6, 5.5], "900 K": [0.0042, 0.042, 0.42, 3.9]}, "b": {"300 K": [0.008, 0.079, 0.76, 5.4], "600 K": [0.004, 0.04, 0.39, 3.3], "900 K": [0.0024, 0.024, 0.24, 2.1]}, "c": {"300 K": [0.0044, 0.044, 0.44, 4.4], "600 K": [0.0042, 0.042, 0.42, 4.1], "900 K": [0.0037, 0.037, 0.37, 3.6]}}, "fermi_level_below_the_valence_band_top_eV": {"300 K": [-0.14, -0.08, -0.02, 0.06], "600 K": [-0.36, -0.24, -0.12, 0.01], "900 K": [-0.6, -0.42, -0.24, -0.05]}, "conductivity_mass_in_electron_masses": {"300 K": [4.1, 4.1, 4.2, 4.8], "600 K": [5.9, 5.9, 6.0, 6.6], "900 K": [8.2, 8.2, 8.3, 8.8]}, "seebeck_mass_in_electron_masses": {"300 K": [4.9, 4.9, 5.0, 5.5], "600 K": [5.1, 5.1, 5.1, 5.1], "900 K": [4.8, 4.8, 4.7, 4.6]}, "highest_power_factor_over_relaxation_time_1e10_W_per_m_K2_s": {"300 K": 12, "600 K": 18, "900 K": 19}, "doping_at_that_power_factor_per_cm3": {"300 K": 9e+20, "600 K": 1e+21, "900 K": 1e+21}, "seebeck_coefficient_at_that_power_factor_microvolt_per_K": {"300 K": 149, "600 K": 207, "900 K": 244}, "gap_of_these_bands_eV": 4.56}, "structure": {"cell": {"a": 7.204, "b": 14.414, "c": 6.376}, "sites": [["Ca", "8f", 0, 0.1247, 0.1204], ["Se", "8f", 0, 0.1233, 0.6165], ["O", "8f", 0, 0.0389, 0.7899], ["O", "8f", 0, 0.2184, 0.759], ["O", "16g", 0.1786, 0.1192, 0.4563]], "relaxed_in": "r²SCAN", "starting_structure": "a calculated one from the Materials Project"}, "ground_state": {"method": "r²SCAN", "program": "dft", "energy_above_hull_meV_per_atom": 0, "magnetic_order": "none"}, "notes_on_the_results": {"notes": ["The bands have a gap of 4.56 eV, against a gap of 4.56 eV without spin–orbit coupling.", "Within 0.3 eV of their top, the valence bands have maxima at the zone-boundary point k = (0, 1, 0) (one valley), at the zone-boundary point k = (0, 0, 0.5) (one valley, 0.06 eV lower), at a point near k = (0, 1, 0.33) (2 valleys, 0.11 eV lower), at a point near k = (0, 0, 0.37) (2 valleys, 0.15 eV lower) and further off at other points. Here k is in the reciprocal axes of the conventional cell. Valleys with a barrier of under 15 meV between them count as one.", "The highest power factor is sought among the dopings of 10¹⁷ to 10²¹ per cm³ that give the coefficient the carriers' own sign, and leave the Fermi level within 0.5 eV of the gap. At 600 and 900 K it is still rising at one of those limits."]}, "run_times": {"this_property": ["r²SCAN+SOC single point with band energies, 3 runs (24 atoms, 36 k-points): from 28 s (bands at 27 k-points) to 89 s (bands at 92 k-points) on 16 vCPUs (AMD EPYC), summing to 2.4 min.", "BoltzTraP2, band interpolation and Boltzmann transport (24 atoms, 21 bands, 104 irreducible k-points): 6 s on 4 vCPUs (AMD EPYC).", "BoltzTraP2, band interpolation and search for valleys (24 atoms, 21 bands, 104 irreducible k-points): 3 s on 4 vCPUs (AMD EPYC).", "Together these used 40 vCPU-minutes."]}}